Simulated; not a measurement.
{"formula": "BaAg2In5", "space_group": "Immm", "property": "relaxed structure and formation energy", "method": {"name": "r²SCAN", "program": "dft", "known_error": "On alloys and other crystals with few anions or none in our tests, it missed measured formation enthalpies by 0.05 eV per atom and volumes by 1.5% on average. Its competing phases and elements may have used one too. Put on one zero, their energies agreed within 0.13 meV per atom in nine of ten, but about one magnetic run in fifty ended in another state."}, "notes": ["A learned potential took the relaxation's first steps, and DFT finished it. No distortion of lower symmetry was looked for, except any that an order of spins or orbitals brings, so the crystal may be unstable against one.", "The hull is built from a list of measured and predicted phases of these elements, in the same method. Most of those were relaxed by a learned potential and then loosely by DFT, which in a few left the potential's cell as it was.", "In our tests the cohesive energies of 22 transition metals missed by 0.4 eV per atom on average, and a compound carries its elements' errors in proportion.", "The states at the Fermi level are averaged over about 0.1 eV.", "A label such as In1 counts that element's sites, in the structure's order.", "The formation energy is relative to bcc Ba, fcc Ag and tetragonal In.", "Our list of phases has no other structure of this formula, so none was compared."], "structure": {"cell": {"a": 4.572, "b": 8.117, "c": 11.194}, "sites": [["Ba", "2a", 0, 0, 0], ["Ag", "4j", 0.5, 0, 0.251], ["In", "2d", 0.5, 0, 0.5], ["In", "8l", 0, 0.1902, 0.3541]], "relaxed_in": "r²SCAN", "before_relaxation": {"source": "a calculated one from the Alexandria database", "space_group": "Immm", "cell": {"a": 4.634, "b": 8.221, "c": 11.267}, "sites": [["Ba", "2a", 0, 0, 0], ["Ag", "4j", 0.5, 0, 0.2506], ["In", "2d", 0.5, 0, 0.5], ["In", "8l", 0, 0.1915, 0.3545]]}}, "values": {"formation_energy_eV_per_atom": -0.313, "energy_above_hull_meV_per_atom": 30, "cohesive_energy_eV_per_atom": 2.78, "band_gap_eV": 0.0, "states_at_fermi_level_per_eV_per_atom": 0.33, "unenhanced_sommerfeld_coefficient_mJ_per_K2_per_mol_of_atoms": 0.77, "density_g_per_cm3": 7.41, "volume_Å3_per_atom": 25.97, "magnetic_order": "none", "dimensions_of_bonding": 3, "is_polar": false, "nearest_neighbours_Å": {"Ag–In": 2.78, "Ba–Ag": 3.62}, "neighbours": {"Ba": "4 Ag at 3.62 Å and 10 In (8 at 3.77 and 2 at 4.06 Å)", "Ag": "7 In (2 at 2.78, 1 at 2.79 and 4 at 2.99 Å) and 2 Ba at 3.62 Å", "In1": "2 Ag at 2.79 Å (180° apart), 8 In at 3.21 Å and 2 Ba at 4.06 Å", "In2": "3 Ag (1 at 2.78 and 2 at 2.99 Å), 6 In at 3.09 to 3.41 Å and 2 Ba at 3.77 Å"}, "lowest_mixture_of_other_formulas": [{"formula": "BaIn4", "space_group": "I4/mmm", "share_of_atoms": 0.5, "formation_energy_eV_per_atom": -0.513, "structure_is_from": "the Materials Project"}, {"formula": "Ag3In", "space_group": "Pmmn", "share_of_atoms": 0.3, "formation_energy_eV_per_atom": -0.054, "structure_is_by_analogy": true}, {"formula": "BaAgIn6", "space_group": "P4/mmm", "share_of_atoms": 0.2, "formation_energy_eV_per_atom": -0.352, "structure_is_from": "Alexandria"}], "energy_above_that_mixture_meV_per_atom": 30}, "notes_on_the_results": {"notes": ["The relaxed crystal is itself among the listed phases, one from Alexandria.", "No moments survive from a start with parallel spins."]}, "run_times": {"relaxation_and_ground_state": ["The learned potential PET-MAD, first guess at the structure, which DFT may not use (8 atoms): 14 s on 4 vCPUs (AMD EPYC).", "r²SCAN single point, 4 runs (8 atoms): from 7 s (192 k-points, light settings) to 27 s (540 k-points) on 4 vCPUs, summing to 59 s.", "r²SCAN relaxation (8 atoms, 192 k-points, 5 steps): 10 s on 16 vCPUs (AMD EPYC).", "r²SCAN relaxation (8 atoms, 540 k-points, 4 steps): 56 s on 4 vCPUs (Intel Xeon Platinum 8488C).", "r²SCAN single point with band energies (8 atoms, 288 k-points, bands at 193 k-points): 23 s on 4 vCPUs (AMD EPYC 9R45).", "Together these used 13 vCPU-minutes."]}}